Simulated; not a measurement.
{"molecule": "MoSF2", "what": "How difluorosulfidomolybdenum ionises, takes up an electron and breaks into ions, in the gas", "formula": "F2MoS", "about": "Each species is calculated as one molecule in vacuum, in its lowest form found. Molecules are chosen to fill series, and some have never been made.", "series": ["The ions of MoF2X (X doubly bound), in the gas", "The ions of MoSFₙ, in the gas", "Ions by the loss of X from MoF2X (X doubly bound), in the gas", "Ions by the loss of S from MoSFₙ, in the gas", "Ions by the loss of F from MoF2X (X doubly bound), in the gas", "Ions by the loss of F from MoSFₙ, in the gas"], "method": {"program": "PySCF 2.15.1, with density fitting. Our own code converges most of its orbitals, by direct minimisation, moves the atoms, and does some of its sums in a faster order.", "structures": "Relaxed in ωB97X-D3(BJ) and def2-TZVP (def2-SVP on C and H past 12 atoms), with core potentials beyond Kr, and with diffuse s and p functions for an anion. Differences of its forces gave the harmonic vibrations. Hirshfeld's charges and spins rest on spherical, spin-restricted Hartree–Fock atoms in their ground configurations, with fractional fillings.", "search": "A neutral's shapes, conformers and spins were searched with the learned potential OrbMol-v2, and then with DFT. Each ion was relaxed in its likely spins, first in def2-SVP, from the neutral's structure, from forms that the potential proposed and, with up to 8 atoms, from stretched and bent ones. It's the lowest form that any start reached, even if its bonds changed. Other isomers weren't searched for, and may lie lower.", "energies": "Differences of single points on those structures, with all electrons and scalar relativity (X2C), in x2c-TZVPPall with diffuse s, p and d functions (on H, x2c-TZVPall with a diffuse s). Each electronic state is the lowest found in ωB97X-D3(BJ), and the other methods start from it. Open shells are unrestricted, and so is a singlet where that was found to lower it. The main method is ωB97M-V, whose VV10 term is added after convergence, and B2GP-PLYP is a double hybrid. Each species has the spin that is lowest in ωB97M-V, unless all three other functionals put another lower. PBE0, and r²SCAN more so, tend to spread a hole or an extra electron too widely, which makes such ions too stable. An anion counts only if it holds its electron, in ωB97M-V and at its own structure, since the energy of one that doesn't depends on the basis.", "CCSD(T)": "On BHandHLYP's determinant of the same state, in x2c-QZVPPall with diffuse s to f functions (on H, x2c-TZVPPall with diffuse s and p). The empty orbitals are cut to the natural ones with fillings over about 10⁻⁴, and MP2 adds the rest. The valence is correlated, with the outer core of groups 1 to 12 and the filled d shell of groups 13 and 14. It isn't extrapolated to a complete basis.", "shared_terms": "Every method's value includes the same spin–orbit shift, from two-component X2C with Boettger's screening, in a split-valence basis, with 30% exact and 70% non-collinear Slater exchange, whose spin part is scaled where a transition metal's spin would otherwise change. In tests that scaling itself lowered a state by up to 0.14 eV (2% of an ionisation energy), and which states had it isn't recorded. The shift can also miss much of a degenerate level's lowering, which matters most in small radicals of heavy metals. Adiabatic values and thresholds are for 0 K, with the same unscaled zero-point energies. Vertical ones have none. An affinity is positive where the anion lies below the neutral.", "neutrals_whose_search_was_refined_in_PBE0-D3(BJ)_in_dft": ["MoF2"]}, "checks_against_measurements": ["On 24 measured vertical ionisation energies of transition metals' compounds (d⁰ and d¹⁰ halides and oxides, metallocenes and two carbonyls), ωB97M-V is off by a mean of 0.22 eV (2.3%), which passes the limit of 5% that was set beforehand, as do its trends. It had no case like this one, so this counts as unchecked.", "On 23 measured adiabatic ionisation energies of transition metals' compounds (small oxides, carbonyls, Cp compounds and three monofluorides), ωB97M-V is off by a mean of 0.22 eV (2.9%), which passes the limit of 5% that was set beforehand, as do its trends. It had no case like this one, so this counts as unchecked.", "On 36 measured adiabatic electron affinities of transition metals' compounds (mostly oxides and carbonyls, with only two halides), ωB97M-V is off by a mean of 0.20 eV (9.8%), which passes the limit of 12% that was set beforehand, as do its trends. It had no case like this one, so this counts as unchecked.", "On 14 measured vertical detachment energies (two thirds of them of metal halides' closed-shell anions), ωB97M-V is off by a mean of 0.13 eV (2.7%), but that is too few to judge. It gave no value for 1 more. Its mean signed error is -2.0%, and its largest is 0.22 eV. Its differences between related molecules are 17% off, and 5 of the 5 that are clearly not zero have the right sign. The other methods' mean errors are PBE0-D3(BJ) 11.1% on 14, r²SCAN-D4 15.0% on 14, B2GP-PLYP-D3(BJ) 5.4% on 14, CCSD(T) 1.2% on 14.", "On 16 measured thresholds of dissociative ionisation (of halomethanes, three hydrides and three carbonyls), ωB97M-V is off by a mean of 0.25 eV (2.1%), which passes the limit of 3% that was set beforehand, as do its trends. It had no case like this one, so this counts as unchecked.", "Vertical affinities and the other thresholds have no check of their own."], "check_of_the_search": "120 of these molecules, of up to 25 atoms, were drawn at random and calculated again from other starts, with twice the search. Of 63 main-group ones, 59 kept their ionisation energies and adiabatic affinity within 0.05 eV (about 0.5% of an ionisation energy), and in 1 a value changed by over 0.2 eV or only one search found the ion. Of 57 with a transition metal, 54 kept their ionisation energies and adiabatic affinity within 0.05 eV (about 0.5% of an ionisation energy), and in none a value changed by over 0.2 eV or only one search found the ion.", "check_in_a_second_code": "Psi4 1.11 repeated ωB97M-V's single points for 56 small molecules drawn at random, from its own first guess and with no search for the electronic state. Of 99 adiabatic ionisation energies and affinities, 88 agree within 0.02 eV (about 0.2% of an ionisation energy, or 1% of an affinity), and 9 differ by over 0.1 eV. In 8 of those Psi4's total energies are the higher, as they would be if it stopped in a higher state. The median difference is 0.3 meV. ", "doubts": ["Some of these results are doubtful; see the notes after them."], "ionisation": {"vertical_ionisation_energy": {"eV": {"ωB97M-V": 9.43, "PBE0-D3(BJ)": 9.45, "r²SCAN-D4": 9.2, "B2GP-PLYP-D3(BJ)": 9.44, "CCSD(T)": 9.31}, "agreement": "They agree on its sign, and span 0.25 eV (3% of ωB97M-V's).", "of_which_eV": {"spin–orbit": 0.0}}, "adiabatic_ionisation_energy": {"eV": {"ωB97M-V": 9.02, "PBE0-D3(BJ)": 9.01, "r²SCAN-D4": 8.82, "B2GP-PLYP-D3(BJ)": 8.96, "CCSD(T)": 8.92}, "agreement": "They agree on its sign, and span 0.20 eV (2% of ωB97M-V's).", "of_which_eV": {"zero-point": 0.02, "spin–orbit": 0.0}}, "the_ion's_relaxation_from_the_neutral's_structure_in_ωB97M-V_eV": -0.44, "the_orbital_that_is_emptied_in_ωB97M-V": {"percent_on": {"Mo 4d": 79, "F 2p": 18}, "rms_radius_Å": 1.2, "without_that_electron_it_is_a": "doublet"}}, "attachment": {"vertical_electron_affinity": {"eV": {"ωB97M-V": 1.9, "PBE0-D3(BJ)": 1.69, "r²SCAN-D4": 1.66, "B2GP-PLYP-D3(BJ)": 1.88, "CCSD(T)": 1.84}, "agreement": "They agree on its sign, and span 0.24 eV (13% of ωB97M-V's).", "of_which_eV": {"spin–orbit": 0.01}}, "adiabatic_electron_affinity": {"eV": {"ωB97M-V": 2.21, "PBE0-D3(BJ)": 2.16, "r²SCAN-D4": 2.04, "B2GP-PLYP-D3(BJ)": 2.14, "CCSD(T)": 2.1}, "agreement": "They agree on its sign, and span 0.17 eV (8% of ωB97M-V's).", "of_which_eV": {"zero-point": 0.02, "spin–orbit": 0.0}}, "anion's_vertical_detachment_energy": {"eV": {"ωB97M-V": 2.44, "PBE0-D3(BJ)": 2.39, "r²SCAN-D4": 2.22, "B2GP-PLYP-D3(BJ)": 2.51, "CCSD(T)": 2.3}, "agreement": "They agree on its sign, and span 0.29 eV (12% of ωB97M-V's).", "of_which_eV": {"spin–orbit": 0.0}}, "the_ion's_relaxation_from_the_neutral's_structure_in_ωB97M-V_eV": -0.31, "the_extra_electron's_orbital_in_the_relaxed_anion_in_ωB97M-V": {"percent_on": {"S 3p": 54, "Mo 4d": 40}, "rms_radius_Å": 1.8, "without_that_electron_it_is_a": "triplet"}}, "breaking": {"a_threshold_is": "The least energy that an electron has to bring, for two parts at rest in their lowest forms. An ion can appear later than that, since no barrier or rate of breaking is calculated, and attachment happens only at the molecule's resonances, which aren't calculated either. A negative threshold means that the step gives out energy. To break a bond into neutrals or an ion pair, an electron usually has to excite the molecule first, which can take several eV more than the energy given. Only the breaks that are listed were calculated, and another, such as one within a ligand or the loss of H2 or HX, may need less.", "breaks": [{"parts": [{"species": "MoF2", "name": "molybdenum difluoride", "spins": {"MoF2": "quintet", "MoF2⁺": "quartet", "MoF2⁻": "sextet"}, "in_ωB97M-V_eV": {"adiabatic ionisation energy": 8.67, "adiabatic electron affinity": 1.29}}, {"species": "S", "name": "sulfur atom", "spins": {"S": "triplet", "S⁺": "quartet", "S⁻": "doublet"}, "in_ωB97M-V_eV": {"adiabatic ionisation energy": 10.38, "adiabatic electron affinity": 2.13}}], "thresholds": [{"bond dissociation energy at 0 K": "MoSF2 → MoF2 + S", "eV": {"ωB97M-V": 4.51, "PBE0-D3(BJ)": 4.58, "r²SCAN-D4": 4.85, "B2GP-PLYP-D3(BJ)": 4.68, "CCSD(T)": 4.7}, "agreement": "They agree on its sign, and span 0.34 eV (8% of ωB97M-V's).", "of_which_eV": {"zero-point": -0.06, "spin–orbit": 0.0}}, {"dissociative ionisation": "e⁻ + MoSF2 → MoF2⁺ + S + 2 e⁻", "eV": {"ωB97M-V": 13.18, "PBE0-D3(BJ)": 13.36, "r²SCAN-D4": 13.74, "B2GP-PLYP-D3(BJ)": 13.43, "CCSD(T)": 13.54}, "agreement": "They agree on its sign, and span 0.56 eV (4% of ωB97M-V's).", "of_which_eV": {"zero-point": -0.04, "spin–orbit": -0.04}, "dissociation_energy_of_MoSF2⁺_into_these_in_ωB97M-V_eV": 4.15}, {"dissociative ionisation": "e⁻ + MoSF2 → MoF2 + S⁺ + 2 e⁻", "eV": {"ωB97M-V": 14.89, "PBE0-D3(BJ)": 14.98, "r²SCAN-D4": 15.22, "B2GP-PLYP-D3(BJ)": 14.94, "CCSD(T)": 14.95}, "agreement": "They agree on its sign, and span 0.33 eV (2% of ωB97M-V's).", "of_which_eV": {"zero-point": -0.06, "spin–orbit": 0.0}, "dissociation_energy_of_MoSF2⁺_into_these_in_ωB97M-V_eV": 5.87}, {"dissociative attachment": "e⁻ + MoSF2 → MoF2⁻ + S", "eV": {"ωB97M-V": 3.22, "PBE0-D3(BJ)": 3.19, "r²SCAN-D4": 3.51, "B2GP-PLYP-D3(BJ)": 3.32, "CCSD(T)": 3.27}, "agreement": "They agree on its sign, and span 0.32 eV (10% of ωB97M-V's).", "of_which_eV": {"zero-point": -0.08, "spin–orbit": 0.0}, "dissociation_energy_of_MoSF2⁻_into_these_in_ωB97M-V_eV": 5.43}, {"dissociative attachment": "e⁻ + MoSF2 → MoF2 + S⁻", "eV": {"ωB97M-V": 2.38, "PBE0-D3(BJ)": 2.51, "r²SCAN-D4": 2.72, "B2GP-PLYP-D3(BJ)": 2.68, "CCSD(T)": 2.67}, "agreement": "They agree on its sign, and span 0.34 eV (14% of ωB97M-V's).", "of_which_eV": {"zero-point": -0.06, "spin–orbit": -0.02}, "dissociation_energy_of_MoSF2⁻_into_these_in_ωB97M-V_eV": 4.58}, {"ion pair": "e⁻ + MoSF2 → MoF2⁺ + S⁻ + e⁻", "eV": {"ωB97M-V": 11.05, "PBE0-D3(BJ)": 11.29, "r²SCAN-D4": 11.61, "B2GP-PLYP-D3(BJ)": 11.43, "CCSD(T)": 11.52}, "agreement": "They agree on its sign, and span 0.56 eV (5% of ωB97M-V's).", "of_which_eV": {"zero-point": -0.04, "spin–orbit": -0.06}}]}, {"parts": [{"species": "MoSF", "name": "fluorosulfidomolybdenum", "spins": {"MoSF": "quartet", "MoSF⁺": "triplet", "MoSF⁻": "quintet"}, "in_ωB97M-V_eV": {"adiabatic ionisation energy": 8.43, "adiabatic electron affinity": 1.72}}, {"species": "F", "name": "fluorine atom", "spins": {"F": "doublet", "F⁺": "triplet", "F⁻": "singlet"}, "in_ωB97M-V_eV": {"adiabatic ionisation energy": 17.43, "adiabatic electron affinity": 3.34}}], "thresholds": [{"bond dissociation energy at 0 K": "MoSF2 → MoSF + F", "eV": {"ωB97M-V": 5.32, "PBE0-D3(BJ)": 5.21, "r²SCAN-D4": 5.42, "B2GP-PLYP-D3(BJ)": 5.29, "CCSD(T)": 5.28}, "agreement": "They agree on its sign, and span 0.21 eV (4% of ωB97M-V's).", "of_which_eV": {"zero-point": -0.06, "spin–orbit": 0.0}}, {"dissociative ionisation": "e⁻ + MoSF2 → MoSF⁺ + F + 2 e⁻", "eV": {"ωB97M-V": 13.75, "PBE0-D3(BJ)": 13.7, "r²SCAN-D4": 13.86, "B2GP-PLYP-D3(BJ)": 13.74, "CCSD(T)": 13.75}, "agreement": "They agree on its sign, and span 0.16 eV (1% of ωB97M-V's).", "of_which_eV": {"zero-point": -0.05, "spin–orbit": 0.0}, "dissociation_energy_of_MoSF2⁺_into_these_in_ωB97M-V_eV": 4.73}, {"dissociative ionisation": "e⁻ + MoSF2 → MoSF + F⁺ + 2 e⁻", "eV": {"ωB97M-V": 22.75, "PBE0-D3(BJ)": 22.64, "r²SCAN-D4": 22.94, "B2GP-PLYP-D3(BJ)": 22.66, "CCSD(T)": 22.61}, "agreement": "They agree on its sign, and span 0.33 eV (1% of ωB97M-V's).", "of_which_eV": {"zero-point": -0.06, "spin–orbit": 0.0}, "dissociation_energy_of_MoSF2⁺_into_these_in_ωB97M-V_eV": 13.73}, {"dissociative attachment": "e⁻ + MoSF2 → MoSF⁻ + F", "eV": {"ωB97M-V": 3.6, "PBE0-D3(BJ)": 3.5, "r²SCAN-D4": 3.76, "B2GP-PLYP-D3(BJ)": 3.67, "CCSD(T)": 3.67}, "agreement": "They agree on its sign, and span 0.26 eV (7% of ωB97M-V's).", "of_which_eV": {"zero-point": -0.08, "spin–orbit": 0.0}, "dissociation_energy_of_MoSF2⁻_into_these_in_ωB97M-V_eV": 5.81}, {"dissociative attachment": "e⁻ + MoSF2 → MoSF + F⁻", "eV": {"ωB97M-V": 1.99, "PBE0-D3(BJ)": 1.99, "r²SCAN-D4": 2.13, "B2GP-PLYP-D3(BJ)": 1.93, "CCSD(T)": 1.94}, "agreement": "They agree on its sign, and span 0.20 eV (10% of ωB97M-V's).", "of_which_eV": {"zero-point": -0.06, "spin–orbit": 0.0}, "dissociation_energy_of_MoSF2⁻_into_these_in_ωB97M-V_eV": 4.19}, {"ion pair": "e⁻ + MoSF2 → MoSF⁺ + F⁻ + e⁻", "eV": {"ωB97M-V": 10.42, "PBE0-D3(BJ)": 10.48, "r²SCAN-D4": 10.58, "B2GP-PLYP-D3(BJ)": 10.39, "CCSD(T)": 10.41}, "agreement": "They agree on its sign, and span 0.19 eV (2% of ωB97M-V's).", "of_which_eV": {"zero-point": -0.05, "spin–orbit": 0.0}}]}], "notes": ["In ωB97M-V the lowest dissociative ionisation here is e⁻ + MoSF2 → MoF2⁺ + S + 2 e⁻, at 13.18 eV. It's the lowest in the other methods too.", "In ωB97M-V the lowest dissociative attachment here is e⁻ + MoSF2 → MoSF + F⁻, at 1.99 eV. It's the lowest in the other methods too."]}, "structures": [{"species": "MoSF2", "spin": "triplet", "⟨S²⟩_in_ωB97M-V": 2.06, "spins_relaxed": ["singlet", "triplet"], "electronic_energies_of_other_low_spins_over_this_one_eV": {"singlet": {"ωB97M-V": 0.19, "PBE0-D3(BJ)": 0.26, "r²SCAN-D4": 0.18, "B2GP-PLYP-D3(BJ)": 0.05, "note": "This is a mixture of spins (⟨S²⟩ is 0.68 in ωB97M-V), so the pure singlet's gap may differ much."}}, "starts_relaxed": {"by the learned potential": 34, "by DFT": 10}, "in_ωB97X-D3(BJ)": {"parts": [{"part": "Mo", "count": 1, "Hirshfeld_charge_e": 0.74, "Hirshfeld_spin": 1.99}, {"part": "S", "count": 1, "distances_Å": {"Mo–S": 2.074}, "Hirshfeld_charge_e": -0.2, "Hirshfeld_spin": -0.15}, {"part": "F", "count": 2, "distances_Å": {"Mo–F": 1.864}, "Hirshfeld_charge_e": -0.27, "Hirshfeld_spin": 0.08}], "angles_degrees": {"F–Mo–F": [119], "F–Mo–S": [120]}, "zero_point_energy_eV": 0.148, "harmonic_wavenumbers_cm⁻¹": "120 148 172 599 672 677", "atoms_Å": "Mo 0.000 0.000 0.000; S -0.404 1.046 -1.745; F -1.304 -0.174 1.321; F 1.672 -0.780 0.271"}}, {"species": "MoSF2⁺", "spin": "doublet", "⟨S²⟩_in_ωB97M-V": 0.77, "spins_relaxed": ["doublet", "quartet"], "starts_relaxed": {"by the learned potential": 24, "by DFT": 9}, "in_ωB97X-D3(BJ)": {"parts": [{"part": "Mo", "count": 1, "Hirshfeld_charge_e": 1.1, "Hirshfeld_spin": 1.05}, {"part": "S", "count": 1, "distances_Å": {"Mo–S": 2.023}, "Hirshfeld_charge_e": 0.16, "Hirshfeld_spin": -0.1}, {"part": "F", "count": 2, "distances_Å": {"Mo–F": 1.789}, "Hirshfeld_charge_e": -0.13, "Hirshfeld_spin": 0.03}], "angles_degrees": {"F–Mo–F": [127], "F–Mo–S": [109]}, "zero_point_energy_eV": 0.172, "harmonic_wavenumbers_cm⁻¹": "121 209 218 658 759 808", "atoms_Å": "Mo 0.000 0.000 0.000; S -0.370 1.150 -1.623; F -1.412 0.064 1.097; F 0.916 -1.451 -0.506"}}, {"species": "MoSF2⁻", "spin": "quartet", "⟨S²⟩_in_ωB97M-V": 3.77, "spins_relaxed": ["doublet", "quartet"], "electronic_energies_of_other_low_spins_over_this_one_eV": {"doublet": {"ωB97M-V": 0.22, "PBE0-D3(BJ)": 0.35, "r²SCAN-D4": 0.26, "B2GP-PLYP-D3(BJ)": 0.28}}, "starts_relaxed": {"by the learned potential": 40, "by DFT": 16}, "in_ωB97X-D3(BJ)": {"parts": [{"part": "Mo", "count": 1, "Hirshfeld_charge_e": 0.38, "Hirshfeld_spin": 2.69}, {"part": "S", "count": 1, "distances_Å": {"Mo–S": 2.177}, "Hirshfeld_charge_e": -0.63, "Hirshfeld_spin": 0.16}, {"part": "F", "count": 2, "distances_Å": {"Mo–F": 1.931}, "Hirshfeld_charge_e": -0.37, "Hirshfeld_spin": 0.08}], "angles_degrees": {"F–Mo–F": [123], "F–Mo–S": [118]}, "zero_point_energy_eV": 0.131, "harmonic_wavenumbers_cm⁻¹": "125 157 161 512 562 596", "atoms_Å": "Mo 0.000 0.000 0.000; S -0.416 1.113 -1.824; F -1.393 -0.128 1.331; F 1.749 -0.791 0.210"}}], "notes_on_the_results": {"doubts": ["ωB97M-V is 0.47 eV from CCSD(T) for e⁻ + MoSF2 → MoF2⁺ + S⁻ + e⁻ (and over 0.35 eV for 1 more threshold), so the main value is unsure.", "CCSD(T) is unsure, since its triples move it by 0.72 eV for e⁻ + MoSF2 → MoF2⁻ + S (and over 0.6 eV for 2 more thresholds).", "In the reference determinant of B2GP-PLYP-D3(BJ), MoSF2 is a mixture of spins (⟨S²⟩ is 2.25, against 2.00 for a pure triplet), which makes B2GP-PLYP-D3(BJ) less sure.", "In the reference determinant of B2GP-PLYP-D3(BJ), MoSF2⁺ is a mixture of spins (⟨S²⟩ is 1.08, against 0.75 for a pure doublet), which makes B2GP-PLYP-D3(BJ) less sure.", "The quartet of MoF2⁻ lies too close to its sextet to be sure of its spin.", "In the reference determinant of CCSD(T), MoSF⁺ is a mixture of spins (⟨S²⟩ is 2.18, against 2.00 for a pure triplet), which makes CCSD(T) and B2GP-PLYP-D3(BJ) less sure.", "The triplet of MoSF⁻ lies too close to its quintet to be sure of its spin.", "In the reference determinant of CCSD(T), MoSF2⁺ at the neutral's structure is a mixture of spins (⟨S²⟩ is 0.97, against 0.75 for a pure doublet), which makes CCSD(T) and B2GP-PLYP-D3(BJ) less sure.", "In the reference determinant of CCSD(T), MoSF2 at the anion's structure is a mixture of spins (⟨S²⟩ is 2.31, against 2.00 for a pure triplet), which makes CCSD(T) and B2GP-PLYP-D3(BJ) less sure."]}, "run_times": ["search over shapes, conformers and spins, with the learned potential OrbMol-v2, 2 runs (3 to 4 atoms): 13 to 16 s each on 4 vCPUs (AMD EPYC).", "ωB97X-D3(BJ) relaxations of a neutral species, with its vibrations, and its single points in four functionals and with spin–orbit coupling, and its ions at that structure, its Hartree–Fock orbitals and its dipole in small fields, in PySCF, 5 runs (1 to 4 atoms): 14 to 736 s each on 4 vCPUs (AMD EPYC, Intel Xeon).", "CCSD(T) in a quadruple-zeta basis, in PySCF, 6 runs (4 atoms): 244 to 547 s each on 16 vCPUs (AMD EPYC).", "search over the ions' shapes, conformers and spins, with the learned potential OrbMol-v2, 3 runs (3 to 4 atoms): 18 to 20 s each on 4 vCPUs (AMD EPYC, Intel Xeon).", "ωB97X-D3(BJ) relaxations of a cation, with its vibrations, and its single points in four functionals and with spin–orbit coupling, in PySCF, 5 runs (1 to 4 atoms): 10 to 656 s each on 4 vCPUs (AMD EPYC).", "ωB97X-D3(BJ) relaxations of an anion, with its vibrations, and its single points in four functionals and with spin–orbit coupling, in PySCF, 5 runs (1 to 4 atoms): 13 to 709 s each on 4 vCPUs (AMD EPYC).", "CCSD(T) in a quadruple-zeta basis, in PySCF, 12 runs (3 atoms): 98 to 304 s each on 8 vCPUs (AMD EPYC, Intel Xeon).", "CCSD(T) in a quadruple-zeta basis, in PySCF, 6 runs (1 atoms): 6 to 8 s each on 4 vCPUs (AMD EPYC)."]}